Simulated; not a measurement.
{"series": "The residual resistivity of Pd2Si (Fe2P type) with Pd on sites of Si", "what_changes": "their number", "about": "These values are gathered from the members' own records, and the series may have further members that aren't given here. A pair of members is compared in the methods that have both. The methods disagree on it if two put it in opposite orders, each by more than any stated margin, and it's otherwise too close to tell if one is within that margin. Signs are counted likewise. A percentage is null where the mean size is within the margin. Agreement between methods doesn't show that they're right.", "quantities": [{"quantity": "the residual resistivity, in µΩ·cm", "methods_and_checks": ["The Kubo–Greenwood formula on plane-wave DFT in VASP, with our own extrapolation from an added scattering rate η to none, in three random supercells of about 200 sites, with their atoms at rest after relaxations by a learned potential and then PBEsol. The cells' scatter leaves a value unsure by several per cent or more, in all the methods alike, so close members' order is unsure. We didn't calculate whether a crystal would hold so much disorder. We compared about 680 of our results with about 3 defects for each 100 sites, in PBEsol, with the dilute limit by another method and program, which they needn't match exactly. In hosts with ample carriers, about 530 defects with no spin gave a median of 0.99 times that limit, with four fifths between 0.78 and 1.22 times, and all between 0.3 and 2.5. Another 70 weak scatterers, whose limit is under 5 µΩ·cm, gave 0.8 to 2.3 times, and 34 that were run with spin 0.2 to 1.9. In semimetals and other hosts with few carriers, 46 gave 0.1 to 3.3 times. That leaves out the cases that we call unresolved and ten whose guests lay in another place, and no larger amount was compared. The functionals share these errors, so their spread is no bound on them. This method narrowly passed its lab check on crystals. r²SCAN (or PBEsol, for three with moments) was off by a factor of 1.32 on average, where our limit for passing is 1.35, against the measured residual resistivities of 21 crystals with 2 to 26% of vacancies or solutes. It gave 0.6 to 1.3 times the measured value, but 3.5 times for one nitride whose perfect crystal is unstable. It put in the right order all ten pairs that differ only in amount, and whose measured values differ by over 20%. None had interstitials or exchanged atoms, and none was of NiAl, TiN, Ru, Mo, Rh or Ir."], "members": [{"member": "3.2 for each 100 of all its sites, which is 10% of its Si sites", "note": "In our other runs, in r²SCAN, this crystal distorted easily beside a defect, so part of the value may come from the host's own distortion. In the relaxation up to 9 of a cell's atoms on sites moved by over 0.6 Å, so many of its defects may have changed their form, and the name says only how they began.", "r²SCAN": 72.7, "PBEsol": 73.8, "LDA": 73.3}, {"member": "5.8 for each 100 of all its sites, which is 17% of its Si sites", "note": "In our other runs, in r²SCAN, this crystal distorted easily beside a defect, so part of the value may come from the host's own distortion. In the relaxation up to 18 of a cell's atoms on sites moved by over 0.6 Å, so many of its defects may have changed their form, and the name says only how they began.", "r²SCAN": 80.0, "PBEsol": 81.9, "LDA": 81.3}, {"member": "12.2 for each 100 of all its sites, which is 37% of its Si sites", "note": "In our other runs, in r²SCAN, this crystal distorted easily beside a defect, so part of the value may come from the host's own distortion. In the relaxation up to 40% of a cell's atoms on sites moved by over 0.6 Å, so the lattice has partly rebuilt itself, and the name says only how it began. A cell changed its shape by 16%, which a film's surroundings might not allow.", "r²SCAN": 78.9, "PBEsol": 80.7, "LDA": 80.5}], "agreement": {"margin": 2.0, "all methods": {"on_each_member's_sign": {"agree": 3, "disagree": 0}, "on_each_pair's_order": {"agree": 2, "disagree": 0, "too_close_to_tell": 1}}, "PBEsol against r²SCAN": {"on_each_member's_sign": {"agree": 3, "disagree": 0}, "on_each_pair's_order": {"agree": 2, "disagree": 0, "too_close_to_tell": 1}, "mean_difference": 1.6, "mean_absolute_difference_as_percent_of_the_mean_size": 2.1, "mean_absolute_difference_in_changes_between_members_as_percent_of_their_mean_size": 11.0}, "LDA against r²SCAN": {"on_each_member's_sign": {"agree": 3, "disagree": 0}, "on_each_pair's_order": {"agree": 2, "disagree": 0, "too_close_to_tell": 1}, "mean_difference": 1.17, "mean_absolute_difference_as_percent_of_the_mean_size": 1.5, "mean_absolute_difference_in_changes_between_members_as_percent_of_their_mean_size": 13.7}}}]}